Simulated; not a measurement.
{"formula": "CaY4Zn5", "space_group": "P4/mmm", "property": "relaxed structure and formation energy", "method": {"name": "r²SCAN", "program": "dft", "known_error": "On alloys and other crystals with few anions or none in our tests, it missed measured formation enthalpies by 0.05 eV per atom and volumes by 1.5% on average. Its competing phases and elements may have used one too. Put on one zero, their energies agreed within 0.13 meV per atom in nine of ten, but about one magnetic run in fifty ended in another state."}, "notes": ["A learned potential took the relaxation's first steps, and DFT finished it. No distortion of lower symmetry was looked for, except any that an order of spins or orbitals brings, so the crystal may be unstable against one.", "The hull is built from a list of measured and predicted phases of these elements, in the same method. Most of those were relaxed by a learned potential and then loosely by DFT, which in a few left the potential's cell as it was.", "In our tests the cohesive energies of 22 transition metals missed by 0.4 eV per atom on average, and a compound carries its elements' errors in proportion.", "The states at the Fermi level are averaged over about 0.1 eV.", "A label such as Y1 counts that element's sites, in the structure's order.", "Our list of phases has no other structure of this formula, so none was compared."], "values": {"formation_energy_eV_per_atom": -0.36, "energy_above_hull_meV_per_atom": 7, "cohesive_energy_eV_per_atom": 2.95, "band_gap_eV": 0.0, "states_at_fermi_level_per_eV_per_atom": 0.81, "unenhanced_sommerfeld_coefficient_mJ_per_K2_per_mol_of_atoms": 1.91, "density_g_per_cm3": 5.22, "volume_Å3_per_atom": 22.97, "magnetic_order": "none", "dimensions_of_bonding": 3, "is_polar": false, "nearest_neighbours_Å": {"Y–Zn": 3.04, "Ca–Zn": 3.2}, "neighbours": {"Ca": "8 Zn at 3.20 Å, 4 Ca at 3.58 Å and 2 Y at 3.64 Å", "Y1": "8 Zn (4 at 3.04 and 4 at 3.09 Å), 5 Y (1 at 3.55 and 4 at 3.58 Å) and 1 Ca at 3.64 Å", "Y2": "8 Zn (4 at 3.09 and 4 at 3.10 Å) and 6 Y (2 at 3.55 and 4 at 3.58 Å)", "Zn1": "8 Y at 3.09 Å [cube]", "Zn2": "4 Y at 3.04 Å and 4 Ca at 3.20 Å", "Zn3": "8 Y (4 at 3.09 and 4 at 3.10 Å)"}, "shortest_distances_of_other_pairs_Å": {"Zn–Zn": 3.45}, "lowest_mixture_of_other_formulas": [{"formula": "YZn", "space_group": "Pm-3m", "share_of_atoms": 0.6, "formation_energy_eV_per_atom": -0.385, "structure_is_from": "the Materials Project"}, {"formula": "YZn2", "space_group": "Imma", "share_of_atoms": 0.3, "formation_energy_eV_per_atom": -0.453, "structure_is_by_analogy": true}, {"formula": "Ca", "share_of_atoms": 0.1}], "energy_above_that_mixture_meV_per_atom": 7}, "structure": {"cell": {"a": 3.579, "c": 17.929}, "sites": [["Ca", "1a", 0, 0, 0], ["Y", "2g", 0, 0, 0.2031], ["Y", "2g", 0, 0, 0.401], ["Zn", "1d", 0.5, 0.5, 0.5], ["Zn", "2h", 0.5, 0.5, 0.109], ["Zn", "2h", 0.5, 0.5, 0.3017]], "relaxed_in": "r²SCAN", "before_relaxation": {"source": "a calculated one, made by putting other elements into a structure from the Materials Project or the Crystallography Open Database and relaxing it with the learned potential PET-OMat", "space_group": "P4/mmm", "cell": {"a": 3.597, "c": 18.003}, "sites": [["Ca", "1a", 0, 0, 0], ["Y", "2g", 0, 0, 0.2033], ["Y", "2g", 0, 0, 0.4009], ["Zn", "1d", 0.5, 0.5, 0.5], ["Zn", "2h", 0.5, 0.5, 0.1089], ["Zn", "2h", 0.5, 0.5, 0.3022]]}}, "notes_on_the_results": {"notes": ["The formation energy is relative to fcc Ca, hcp Y (ferromagnetic in r²SCAN, unlike the real metal; the moments lower it by about 40 meV per atom) and hcp Zn.", "The relaxed crystal is itself among the listed phases, one from Alexandria.", "No lower state came from starting with parallel or opposed spins."]}, "run_times": {"relaxation_and_ground_state": ["The learned potential PET-MAD, first guess at the structure, which DFT may not use (10 atoms): 11 s on 4 vCPUs (AMD EPYC).", "r²SCAN single point, 13 runs (10 atoms): from 11 s (162 k-points, light settings) to 37 s (144 k-points, spin-polarised, light settings) on 4 vCPUs (AMD EPYC), summing to 4.8 min.", "r²SCAN single point, 4 runs (20 atoms, spin-polarised, light settings): from 9 s (81 k-points) to 12 s (72 k-points) on 16 vCPUs (AMD EPYC), summing to 42 s.", "r²SCAN relaxation (10 atoms, 256 k-points, 4 steps): 15 s on 16 vCPUs (AMD EPYC).", "r²SCAN single point with band energies (10 atoms, 256 k-points, bands at 124 k-points): 12 s on 16 vCPUs (AMD EPYC).", "Together these used 38 vCPU-minutes."]}}